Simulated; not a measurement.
{"formula": "CaSc2Ni3", "space_group": "P4/mmm", "property": "electric field gradients and quadrupole couplings", "method": {"name": "r²SCAN", "program": "our DFT code", "known_error": "In our tests on 74 crystals, 83 quadrupole couplings of various elements lay typically 10% from the measured ones, and within 25% four times in five, though small ones can be far off."}, "notes": ["The gradients are for atoms at rest. Vzz is the tensor's principal value of largest size. A coupling is the size of eQVzz/h, for the isotope's tabulated quadrupole moment Q (Stone, IAEA, INDC(NDS)-0833, 2021). A site's number counts its element's sites in the structure's order."], "caution": "Some of these results are doubtful; see the notes after them.", "structure": {"cell": {"a": 3.21, "c": 9.841}, "sites": [["Ca", "1a", 0, 0, 0], ["Sc", "2g", 0, 0, 0.3415], ["Ni", "1d", 0.5, 0.5, 0.5], ["Ni", "2h", 0.5, 0.5, 0.207]], "relaxed_in": "r²SCAN", "starting_structure": "a guess, made by putting other elements into a known structure and scaling its cell"}, "values": {"sites": {"Ca": {"Vzz_1e21_V_per_m2": -2.76, "asymmetry": 0.0, "isotope": "43Ca", "quadrupole_coupling_size_MHz": 2.72, "highest_NQR_line_MHz": 0.584}, "Sc": {"Vzz_1e21_V_per_m2": 1.46, "asymmetry": 0.0, "Vzz_axis": "along c", "isotope": "45Sc", "quadrupole_coupling_size_MHz": 7.74, "highest_NQR_line_MHz": 1.66}, "Ni1": {"Vzz_1e21_V_per_m2": -1.08, "asymmetry": 0.0, "isotope": "61Ni", "quadrupole_coupling_size_MHz": 4.23, "highest_NQR_line_MHz": 2.11}, "Ni2": {"Vzz_1e21_V_per_m2": -2.18, "asymmetry": 0.0, "isotope": "61Ni", "quadrupole_coupling_size_MHz": 8.53, "highest_NQR_line_MHz": 4.27}}}, "ground_state": {"method": "r²SCAN", "program": "our DFT code", "energy_above_hull_meV_per_atom": 100, "magnetic_order": "none"}, "notes_on_the_results": {"notes": ["The gradient at Ni1 and Ni2 is less sure than the known error says. In our repeats of gradients over 0.3 × 10²¹ V/m² that passed our other checks, our DFT code's and VASP's sizes differed by over a quarter at 17 of 48 sites of Ni and 12 of 44 of Ir, against 4% of all others.", "At Ca, Ni1 and Ni2, a coarser mesh of k-points may change the gradient by up to a quarter, or by 0.04 × 10²¹ V/m² where it is small."]}, "run_times": {"this_property": ["Our DFT code, r²SCAN single point with electric field gradients (6 atoms, 3,888 k-points): 14 s on 16 vCPUs (AMD EPYC).", "Our DFT code, r²SCAN single point with electric field gradients (6 atoms, 1,800 k-points): 26 s on 4 vCPUs (AMD EPYC).", "Together these used 5.5 vCPU-minutes."]}}